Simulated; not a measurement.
{"formula": "ScCoNi2Ga4", "space_group": "R-3m", "property": "magnetic ordering temperature, exchange couplings and magnons", "method": {"name": "r²SCAN linear response, with a classical Monte Carlo", "program": "The DFT code and UppASD 6.0.2"}, "notes": ["The spins are turned slightly, with all the electrons free to relax, and the energy is mapped on E = −Σ J e·e over pairs of unit vectors, so a positive J favours parallel spins.", "The model leaves out anisotropy, which can hold a collinear order against a small gain.", "The Curie–Weiss temperature is much rougher than an ordering temperature, and can have the wrong sign where couplings compete.", "A coupling's neighbours are the number of such pairs that an atom of its first site has, on average.", "The remaining notes are on the crystal's structure and ground state.", "r²SCAN puts the magnetic metals Cr, Fe and Co too low in energy beside many of their compounds, so one that has been made can seem unstable, most of all where that element is among its competing phases.", "r²SCAN can give a metal moments that are too large, or that the real one lacks, and can choose the wrong order."], "caution": "Some of these results are doubtful; see the notes after them.", "structure": {"cell": {"a": 4.009, "c": 24.402}, "sites": [["Sc", "3a", 0, 0, 0], ["Co", "3b", 0, 0, 0.5], ["Ni", "6c", 0, 0, 0.2367], ["Ga", "6c", 0, 0, 0.1308], ["Ga", "6c", 0, 0, 0.399]], "relaxed_in": "r²SCAN", "starting_structure": "a calculated one from the Alexandria database"}, "values": {"curie_temperature_K": null, "mean_field_temperature_K": null, "curie_weiss_temperature_K": 109, "model_keeps_the_order": false, "magnon_bandwidth_meV": null, "mean_spins_with_what_they_induce_μB": {"Co": 1.37}, "chief_couplings": [{"pair": "Co–Co", "distance_Å": 4.01, "neighbours": 6, "J_meV": 0.3}, {"pair": "Co–Co", "distance_Å": 6.94, "neighbours": 6, "J_meV": -1.85}, {"pair": "Co–Co", "distance_Å": 8.02, "neighbours": 6, "J_meV": 4.75}, {"pair": "Co–Co", "distance_Å": 8.46, "neighbours": 6, "J_meV": 0.58}, {"pair": "Co–Co", "distance_Å": 9.36, "neighbours": 6, "J_meV": 0.68}, {"pair": "Co–Co", "distance_Å": 10.18, "neighbours": 12, "J_meV": 0.68}, {"pair": "Co–Co", "distance_Å": 11.65, "neighbours": 12, "J_meV": -0.44}]}, "ground_state": {"method": "r²SCAN", "program": "dft", "energy_above_hull_meV_per_atom": 104, "magnetic_order": "ferromagnetic", "kind_of_order_is_decided_in_this_method": false}, "notes_on_the_results": {"notes": ["In this calculation it is a metal. The moment on Ni (0.14 μB) counts as induced, and not as a spin. Induced moments are by Hirshfeld's partitioning.", "All of one atom's couplings add up to: Co +28.3 meV. The model fades them out between 12 and 24 Å, and each sum is of the faded ones, though the chief couplings are given whole.", "Cooled in UppASD, the model ends in a spiral or canted state, 3.1 meV per spin below this order. That gain is 17.8% of the cooled state's energy. In that state the Co–Co pairs at 6.94 Å that are parallel in this order have a mean cosine of −0.33, and the Co–Co pairs at 10.18 Å that are parallel in this order have a mean cosine of −0.33.", "In a classical Monte Carlo (UppASD) the cooled state orders at 90 K, against 133 K in mean field. Since that state isn't the collinear order that was calculated, neither of its temperatures is given as a value. Couplings from small turns may not hold so far from the calculated order, so they suggest only that turning some spins would lower it.", "The response is on a k-mesh of 800 points, with a smearing of 0.1 eV.", "A metal's distant couplings converge slowly. In our test on 142 metals of up to 16 atoms, by the force theorem, a k-mesh 1.5 times as fine, with the couplings faded out by 36 Å, changed the mean-field temperature by a median 1%. It changed those stiffnesses and magnon speeds that we would give as values by a median 3%, and one in ten by over 14%, and it reversed the order's stability against small turns in 9 of the metals.", "The remaining notes are on the crystal's structure and ground state.", "The magnetic order is undecided, since the lowest states are too close to rank with confidence."]}, "run_times": {"this_property": ["r²SCAN single point (8 atoms, 196 k-points, spin-polarised, light settings): 20 s on 4 vCPUs (Intel Xeon).", "r²SCAN single point with exchange couplings (8 atoms, 800 k-points, spin-polarised): 8.7 min on 8 vCPUs (Intel Xeon).", "UppASD, classical Heisenberg Monte Carlo temperature scan with the model's ground state (1 spin and 243 couplings per cell, supercells of some thousands of spins): 7.2 min on 2 vCPUs (AMD EPYC).", "Together these used 85 vCPU-minutes."]}}